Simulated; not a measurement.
{"material": "amorphous SiO₂/largely crystalline HfO₂ with an oxide layer of 75% Zr and 25% Nb", "family": "dipole layers between amorphous silica and largely crystalline hafnia", "design": {"dopant": "Nb", "codopant": "Zr", "share": 75}, "added_cations_1e14_per_cm2": {"Nb": 1.81, "Zr": 5.44}, "method": "Learned potentials made this structure. NEP89 quenched the two films, and PET-MAD relaxed them, and then, with every mass set to 25 u, melted the middle of the stack at 5000 K, held it at 3200 K for 4.5 ps, cooled it to 1400 K in 9 ps and then to 100 K, and relaxed it. r²SCAN at 500 eV (PAW, Γ point, dipole correction) then relaxed it for up to 12 steps, towards 0.12 eV/Å. Atoms tagged 0 stayed where the potentials put them, and those tagged 2 moved as one body. The undoped stacks' and crystalline oxides' values were calculated beforehand in the DFT code, with the same PAW files. A threshold shift is the vacuum step of a blank, which is the same stack with a layer of HfO₂, less this stack's.", "check_against_measurements": "This method missed its check: for six elements, differences between mean shifts were 0.32 V off, where 0.25 was allowed and predicting no change gives 0.44. That supports a large change's direction, and not its size. The other quantities are unchecked. No measured shift was compared for Nb. No measured shift was compared for Zr.", "limits": "There is no silicon channel, gate metal or fixed charge, and the layer was put at the interface by hand. The potentials have no explicit long-range electrostatics. PET-MAD's energies favour large dipoles more than r²SCAN's do, so it probably exaggerates differences between layers. The slab's free faces can set its gap. The melt's height is fixed by an assumed volume for each oxide, which the added thickness mostly repeats.", "note": "This is one small glass. Its step scatters from glass to glass by 0.6 to 1.2 V, depending on the layer, so only the mean of many is a prediction. A state's shares are as the DFT code divides it among the atoms, and another division would give other shares.", "zero_of_the_shifts": "The blank only adds HfO₂ to HfO₂, which should shift nothing, yet its vacuum step lies 0.26 ± 0.05 V from that of the stack with no layer, for an unknown cause. So the zero of these shifts is unsure by about that much, and those from the blank were mostly more negative than the measured ones. This layer's mean shift is negative from the blank and positive from the stack with no layer, so the calculation doesn't show which way it moves a threshold.", "threshold_shift_of_all_cells_V": {"mean": -0.087, "standard_error": 0.065, "cells": 128, "mean_from_the_stack_with_no_layer": 0.178}, "r2SCAN": {"vacuum_step_hafnia_less_silica_eV": -0.762, "slab_gap_eV": 2.976, "highest_filled_state_shares": {"Si": 0.0, "O": 0.95, "Hf": 0.05, "Zr": 0.0, "Nb": 0.0}, "lowest_empty_state_shares": {"Si": 0.01, "O": 0.3, "Hf": 0.02, "Zr": 0.02, "Nb": 0.65}, "threshold_shift_V": -0.505, "largest_force_left_eV_per_angstrom": 0.646, "dopants": {"Nb": {"effective_coordination_number": 5.1, "oxygen_bond_angstrom": 1.945, "share_of_its_oxygens_on_Si": 0.45, "share_of_its_oxygens_on_Hf": 0.36}, "Zr": {"effective_coordination_number": 5.26, "oxygen_bond_angstrom": 2.085, "share_of_its_oxygens_on_Si": 0.18, "share_of_its_oxygens_on_Hf": 0.71}}, "Si_O_Si_bridges": 43, "oxygens_on_one_Si": 10, "O_O_bonds": 0}, "structure_from_the_learned_potentials": {"cell_angstrom": [10.5, 10.5, 29.0], "elements": "Si O Si O O O O O O Si O O Si O O O Si O O O Si O O O Si O O O O O Si O Si Si Si Si Si Si O O O O O Si Si O O O Si O O Si O Si Si O O Si O Si O O O O Si O O O O O Si O O O O Hf O O O O Hf O O Hf O Hf Hf O O O O O Hf O Hf O Hf O Hf Hf Hf O Hf O Hf O Hf O Hf O O Hf O O Hf O Hf O O O O O O Hf Hf Hf Hf O O O O Hf O O O O O O O O O Hf O O O O O O Zr Zr O O Zr O O O Zr Nb O O Zr O O O O O O Nb Zr", "tags": "1101011001111011100000001111101011110001110010010010100110011011100100011222211212221212111121121112121222112221121122111211122112222222111122121111111111111111111111111", "positions_angstrom": [[5.926, 6.359, 13.233], [7.605, 2.914, 12.929], [9.562, 9.841, 6.327], [0.766, 5.356, 9.914], [8.583, 8.67, 5.719], [0.743, 9.487, 12.375], [3.387, 8.942, 12.258], [3.155, 3.699, 7.882], [9.185, 4.072, 5.622], [4.8, 4.353, 10.584], [2.294, 10.158, 10.216], [10.452, 7.224, 11.45], [8.247, 7.88, 9.283], [2.905, 9.26, 7.615], [4.251, 8.449, 9.844], [5.263, 3.254, 9.458], [2.797, 8.939, 9.225], [1.441, 1.63, 7.318], [7.373, 2.01, 5.802], [2.531, 6.176, 7.332], [7.741, 3.559, 6.253], [5.068, 5.57, 7.612], [2.299, 7.861, 5.391], [6.284, 1.317, 8.073], [10.214, 8.273, 12.635], [1.304, 2.848, 9.623], [9.746, 7.401, 8.939], [4.002, 3.989, 11.962], [7.778, 0.545, 12.067], [8.574, 0.166, 7.344], [7.611, 9.565, 11.559], [7.752, 3.458, 7.909], [4.656, 8.377, 11.426], [6.681, 2.648, 8.92], [4.102, 3.956, 13.599], [8.157, 2.059, 11.68], [7.122, 0.737, 6.817], [2.515, 6.272, 5.714], [0.587, 4.054, 7.337], [10.138, 7.654, 14.122], [7.852, 1.724, 16.399], [3.799, 5.371, 9.781], [2.121, 0.061, 5.414], [1.067, 1.28, 5.749], [7.69, 5.548, 11.255], [4.037, 5.784, 5.237], [10.129, 0.573, 5.414], [1.755, 7.747, 9.512], [3.575, 5.255, 8.166], [0.416, 9.106, 6.839], [6.258, 4.83, 11.091], [7.108, 8.424, 6.418], [7.182, 4.239, 16.15], [5.492, 5.781, 6.051], [1.964, 9.177, 6.288], [8.216, 9.296, 10.088], [4.926, 6.915, 12.107], [1.657, 3.068, 8.054], [7.347, 8.009, 7.977], [2.205, 10.025, 11.854], [7.569, 6.801, 10.257], [6.373, 9.893, 6.258], [6.22, 7.302, 14.525], [1.142, 3.82, 12.531], [0.45, 6.915, 9.926], [0.985, 2.749, 5.04], [1.237, 5.369, 5.166], [7.499, 2.329, 10.244], [6.233, 7.219, 5.785], [6.572, 4.59, 5.725], [0.334, 4.105, 5.737], [8.571, 8.708, 12.601], [2.69, 9.223, 18.745], [2.374, 8.236, 22.14], [0.611, 3.303, 23.955], [4.123, 7.123, 22.427], [5.869, 5.716, 21.941], [0.379, 9.76, 19.708], [4.063, 4.312, 20.19], [7.627, 0.496, 23.892], [7.484, 8.038, 18.48], [4.119, 3.307, 23.953], [0.618, 0.494, 23.898], [4.117, 1.872, 22.428], [4.454, 2.518, 14.12], [0.623, 7.12, 22.433], [9.549, 5.712, 19.81], [7.615, 3.306, 23.951], [8.277, 9.973, 17.855], [0.704, 4.467, 19.991], [7.762, 7.103, 16.498], [5.32, 5.042, 13.986], [9.366, 4.456, 23.528], [2.378, 1.744, 18.272], [4.23, 2.814, 18.742], [2.362, 0.46, 21.943], [0.774, 8.277, 18.425], [2.559, 4.208, 18.337], [9.012, 0.119, 19.798], [2.365, 4.455, 23.528], [2.442, 5.632, 19.866], [5.867, 2.987, 22.133], [8.246, 7.908, 14.752], [4.116, 5.747, 23.894], [0.613, 1.869, 22.426], [4.13, 8.555, 23.955], [8.232, 3.107, 14.789], [0.703, 1.79, 20.266], [5.868, 4.457, 23.522], [7.623, 8.556, 23.953], [5.874, 8.24, 22.132], [5.656, 5.575, 19.92], [6.192, 3.885, 18.971], [9.366, 5.716, 21.948], [0.71, 3.021, 18.564], [9.753, 2.193, 11.446], [9.376, 9.708, 23.524], [9.377, 8.237, 22.14], [5.74, 9.04, 17.581], [0.316, 9.32, 16.816], [3.95, 1.547, 20.266], [0.628, 8.552, 23.96], [5.672, 1.628, 17.843], [2.233, 0.447, 19.813], [9.622, 0.336, 16.363], [7.618, 1.872, 22.422], [5.876, 9.705, 23.523], [7.87, 1.778, 20.033], [0.764, 6.959, 20.253], [5.871, 0.463, 21.941], [7.614, 5.748, 23.9], [7.623, 7.123, 22.427], [4.12, 0.496, 23.896], [2.364, 2.984, 22.143], [9.372, 0.462, 21.937], [2.36, 5.711, 21.945], [4.076, 6.873, 20.269], [3.285, 9.598, 15.897], [7.587, 6.45, 20.127], [4.461, 4.26, 16.832], [0.617, 5.744, 23.905], [2.375, 9.705, 23.529], [7.792, 9.123, 20.128], [9.365, 2.99, 22.135], [2.579, 0.796, 12.728], [1.07, 4.194, 16.464], [2.818, 4.521, 14.532], [5.843, 6.577, 18.147], [3.46, 0.78, 14.559], [6.401, 0.212, 16.565], [2.209, 6.703, 17.891], [9.162, 4.124, 18.58], [7.656, 2.748, 18.254], [9.842, 1.546, 18.022], [6.056, 9.154, 11.685], [9.0, 4.681, 11.079], [6.029, 5.827, 16.247], [2.828, 5.107, 16.544], [9.886, 1.791, 14.901], [5.434, 0.281, 14.965], [0.877, 3.301, 14.582], [8.163, 9.75, 15.316], [7.496, 6.147, 12.79], [9.464, 7.265, 18.489], [3.972, 6.651, 16.047], [2.014, 1.807, 15.354], [9.646, 4.352, 14.546], [0.27, 3.756, 10.955], [3.826, 8.402, 17.228]]}, "structure_after_r2SCAN": {"cell_angstrom": [10.5, 10.5, 29.0], "elements": "Si O Si O O O O O O Si O O Si O O O Si O O O Si O O O Si O O O O O Si O Si Si Si Si Si Si O O O O O Si Si O O O Si O O Si O Si Si O O Si O Si O O O O Si O O O O O Si O O O O Hf O O O O Hf O O Hf O Hf Hf O O O O O Hf O Hf O Hf O Hf Hf Hf O Hf O Hf O Hf O Hf O O Hf O O Hf O Hf O O O O O O Hf Hf Hf Hf O O O O Hf O O O O O O O O O Hf O O O O O O Zr Zr O O Zr O O O Zr Nb O O Zr O O O O O O Nb Zr", "tags": "1101011001111011100000001111101011110001110010010010100110011011100100011222211212221212111121121112121222112221121122111211122112222222111122121111111111111111111111111", "positions_angstrom": [[6.177, 6.616, 13.158], [7.55, 3.218, 12.732], [9.562, 9.841, 6.327], [0.876, 5.52, 9.846], [8.583, 8.67, 5.719], [0.835, 9.681, 12.171], [3.486, 9.028, 12.166], [3.155, 3.699, 7.882], [9.185, 4.072, 5.622], [4.913, 4.467, 10.505], [2.499, 10.36, 10.18], [10.561, 7.315, 11.502], [8.303, 8.078, 9.266], [2.905, 9.26, 7.615], [4.372, 8.568, 9.764], [5.261, 3.202, 9.525], [2.892, 9.071, 9.232], [1.441, 1.63, 7.318], [7.373, 2.01, 5.802], [2.531, 6.176, 7.332], [7.741, 3.559, 6.253], [5.068, 5.57, 7.612], [2.299, 7.861, 5.391], [6.284, 1.317, 8.073], [10.323, 8.493, 12.56], [1.325, 2.884, 9.62], [9.814, 7.591, 8.969], [4.285, 4.317, 11.993], [7.925, 0.727, 12.102], [8.574, 0.166, 7.344], [7.701, 9.797, 11.472], [7.752, 3.458, 7.909], [4.795, 8.563, 11.339], [6.685, 2.648, 8.922], [4.106, 4.51, 13.596], [8.214, 2.242, 11.652], [7.122, 0.737, 6.817], [2.515, 6.272, 5.714], [0.587, 4.054, 7.337], [10.288, 8.139, 14.12], [8.082, 2.618, 16.057], [3.801, 5.402, 9.762], [2.121, 0.061, 5.414], [1.067, 1.28, 5.749], [7.776, 5.666, 11.079], [4.037, 5.784, 5.237], [10.129, 0.573, 5.414], [1.827, 7.928, 9.604], [3.575, 5.255, 8.166], [0.416, 9.106, 6.839], [6.396, 5.044, 10.586], [7.108, 8.424, 6.418], [7.487, 5.072, 15.927], [5.492, 5.781, 6.051], [1.964, 9.177, 6.288], [8.254, 9.549, 9.975], [5.212, 7.128, 11.992], [1.657, 3.068, 8.054], [7.347, 8.009, 7.977], [2.355, 10.173, 11.815], [7.718, 7.117, 10.406], [6.373, 9.893, 6.258], [6.626, 7.691, 14.286], [1.364, 4.049, 12.392], [0.52, 7.072, 9.946], [0.985, 2.749, 5.04], [1.237, 5.369, 5.166], [7.588, 2.318, 10.181], [6.233, 7.219, 5.785], [6.572, 4.59, 5.725], [0.334, 4.105, 5.737], [8.662, 8.885, 12.484], [2.977, 10.121, 18.611], [2.626, 9.233, 21.866], [0.863, 4.299, 23.682], [4.375, 8.119, 22.153], [6.121, 6.713, 21.668], [0.645, 10.748, 19.351], [4.339, 5.261, 19.921], [7.879, 1.492, 23.618], [7.759, 9.108, 18.333], [4.371, 4.303, 23.68], [0.87, 1.49, 23.624], [4.369, 2.868, 22.155], [3.95, 3.08, 14.273], [0.875, 8.116, 22.16], [9.793, 6.691, 19.537], [7.867, 4.302, 23.678], [8.569, 10.956, 17.614], [0.936, 5.426, 19.739], [7.867, 7.946, 16.442], [5.433, 5.45, 14.023], [9.618, 5.452, 23.255], [2.662, 2.672, 17.998], [4.496, 3.744, 18.482], [2.614, 1.456, 21.67], [1.028, 9.229, 18.12], [2.788, 5.141, 18.114], [9.322, 1.19, 19.5], [2.617, 5.451, 23.255], [2.664, 6.571, 19.622], [6.119, 3.984, 21.86], [8.471, 8.688, 14.735], [4.368, 6.743, 23.621], [0.865, 2.866, 22.153], [4.382, 9.551, 23.682], [8.341, 3.937, 14.414], [0.91, 2.714, 19.978], [6.12, 5.453, 23.249], [7.875, 9.552, 23.679], [6.126, 9.236, 21.858], [5.895, 6.538, 19.662], [6.449, 4.979, 18.522], [9.618, 6.712, 21.674], [0.932, 3.982, 18.282], [9.808, 2.451, 11.48], [9.628, 10.704, 23.251], [9.629, 9.234, 21.866], [6.006, 10.039, 17.513], [0.448, 10.101, 16.482], [4.212, 2.499, 20.004], [0.88, 9.549, 23.687], [5.982, 2.597, 17.608], [2.49, 1.391, 19.551], [9.977, 1.286, 16.008], [7.87, 2.868, 22.149], [6.128, 10.701, 23.25], [8.142, 2.826, 19.713], [1.011, 7.921, 19.988], [6.123, 1.459, 21.668], [7.866, 6.744, 23.627], [7.875, 8.119, 22.154], [4.372, 1.492, 23.623], [2.616, 3.98, 21.87], [9.624, 1.459, 21.663], [2.612, 6.708, 21.672], [4.302, 7.85, 19.982], [3.341, 10.086, 15.908], [7.815, 7.464, 19.85], [4.6, 5.008, 16.542], [0.869, 6.741, 23.632], [2.627, 10.702, 23.255], [8.122, 10.181, 19.934], [9.617, 3.986, 21.861], [2.693, 0.887, 12.796], [1.276, 4.873, 16.278], [2.86, 5.363, 14.314], [5.859, 7.565, 17.914], [3.288, 1.2, 14.675], [6.654, 1.11, 16.342], [2.435, 7.593, 17.672], [9.42, 5.116, 18.304], [7.918, 3.734, 17.879], [10.078, 2.541, 17.662], [6.126, 9.458, 11.584], [9.088, 4.834, 10.816], [6.223, 6.561, 16.164], [3.019, 5.95, 16.3], [9.85, 2.57, 14.378], [5.368, 1.001, 14.972], [0.972, 3.904, 14.437], [8.38, 10.573, 15.108], [7.582, 5.954, 12.692], [9.72, 8.248, 18.242], [4.226, 7.411, 15.851], [1.512, 2.033, 15.367], [9.902, 5.066, 14.238], [0.37, 3.927, 10.882], [4.172, 9.088, 17.318]]}, "run_times": ["melt and quench of 2 cells with the learned potential PET-MAD, 64 runs (169 atoms): 2,537 to 5,374 s each on 4 vCPUs (AMD EPYC, Intel Xeon).", "r²SCAN relaxation, 128 runs (169 atoms): 93 to 1,081 s each on 16 vCPUs (AMD EPYC, Intel Xeon).", "HSE06 single point, 4 runs (169 atoms): 486 to 819 s each on 16 vCPUs (AMD EPYC, Intel Xeon)."]}